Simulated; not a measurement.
{"formula": "Nb3Mn7FeIn", "space_group": "P3m1", "property": "altermagnetism and spin splitting", "method": {"name": "r²SCAN", "program": "dft", "known_error": "Its classing of a given order agreed with a second analysis for all 137 antiferromagnets in our tests, so it is as sure as the calculated order and structure."}, "notes": ["The remaining notes are on the crystal's structure and ground state.", "r²SCAN puts the magnetic metals Cr, Fe and Co too low in energy beside many of their compounds, so one that has been made can seem unstable, most of all where that element is among its competing phases.", "A non-collinear magnetic order, of which none was calculated, may be lower.", "r²SCAN can give a metal moments that are too large, or that the real one lacks, and can choose the wrong order.", "r²SCAN's large moments on Mn made several metals' volumes over 5% too large in our tests."], "caution": "The crystal's structure or ground state is in some doubt; see the notes after the results.", "values": {"is_altermagnet": false, "largest_spin_moment_within_a_sphere_μB": 3.0}, "structure": {"cell": {"a": 4.98, "c": 8.062}, "sites": [["Nb", "1a", 0, 0, 0], ["Nb", "1a", 0, 0, 0.3539], ["Nb", "1b", "1/3", "2/3", 0.4915], ["Mn", "1c", "2/3", "1/3", 0.9179], ["Mn", "3d", 0.4981, 0.5019, 0.1831], ["Mn", "3d", 0.8373, 0.1627, 0.6629], ["Fe", "1c", "2/3", "1/3", 0.4233], ["In", "1b", "1/3", "2/3", 0.8651]], "relaxed_in": "r²SCAN", "starting_structure": "a calculated one, made by putting other elements into a structure from the Materials Project or the Crystallography Open Database and relaxing it with the learned potential PET-OMat"}, "ground_state": {"method": "r²SCAN", "program": "dft", "energy_above_hull_meV_per_atom": 51, "magnetic_order": "antiferromagnetic"}, "notes_on_the_results": {"notes": ["In the calculated order, spins are opposed in 2/3 of the Mn3–Mn3 pairs at 2.43 Å and in 2/3 of the Mn2–Mn2 pairs at 2.46 Å. An element's sites are numbered as they come in the structure. The real crystal's pattern can be another.", "It isn't an altermagnet, since a translation takes one spin's atoms to the other's, which makes the two spins' bands the same at every k-point. None of the orders that were searched is one.", "The remaining notes are on the crystal's structure and ground state.", "In its magnetic order, a distortion strains the crystal by up to 0.9% and shifts atoms by up to 0.04 Å, which is averaged out in the structure that is given."]}}